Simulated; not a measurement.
{"formula": "ZrMoO5", "space_group": "C2/c", "property": "surface energy and band edges", "of": {"face": "(0 0 1)", "termination": "half a plane of Zr, with O at 0.42 Å beneath it as cut"}, "method": {"name": "r²SCAN on a slab, with HSE06 for the band edges that are marked so", "program": "dft", "known_error": "In our tests on ten faces, ionisation energies were on average 0.4 eV off in HSE06 and 0.8 in r²SCAN, and up to 1.1 and 1.7 too low (MgO), and seven faces' affinities 0.3 and 0.4 eV off on average, and up to 0.9 and 1.2; the surface energy is untested."}, "notes": ["The cut leaves half of one plane on each side, and a face that ends in a whole plane can have very different values.", "The cut breaks 8.9 Zr–O (1.99 to 2.17 Å) bonds per nm², for the two new faces together.", "The slab is bare and stoichiometric. A learned potential (PET-OMat) chose its cut and starting positions, from which r²SCAN relaxed it, with its middle held. A reconstruction may have been missed.", "The remaining notes are on the crystal's structure and ground state.", "The gap in r²SCAN is typically 20 to 30% too narrow, by our tests."], "caution": "Some of these results are doubtful; see the notes after them.", "values": {"surface_energy_J_per_m2": 0.64, "ionisation_energy_eV": 8.04, "electron_affinity_eV": 5.56, "ionisation_energy_hse06_eV": 8.88, "electron_affinity_hse06_eV": 5.3, "gap_at_face_eV": 2.49, "tensile_surface_stress_averaged_over_directions_N_per_m": -0.1, "outer_atoms_move_out_from_slab_middle_A": {"Zr": -1.65}}, "structure": {"cell": {"a": 8.261, "b": 8.178, "c": 7.812, "beta": 119.01}, "sites": [["Zr", "4a", 0, 0, 0], ["Mo", "4e", 0, 0.385, 0.25], ["O", "4e", 0, 0.9515, 0.25], ["O", "8f", -0.0128, 0.2568, 0.062], ["O", "8f", 0.2016, 0.5059, 0.3435]], "relaxed_in": "r²SCAN", "starting_structure": "a calculated one from the Alexandria database", "slab": {"atoms": 84, "thickness_A": 20.5, "surface_cell": {"a": 5.81, "b": 11.62, "gamma": 90.6}}}, "ground_state": {"method": "r²SCAN", "program": "dft", "energy_above_hull_meV_per_atom": 88, "magnetic_order": "none"}, "notes_on_the_results": {"notes": ["Relaxing forms new Mo–O bonds of 1.78 Å.", "It moves O atoms by up to 2.8 Å, so the values are of a face that has rearranged, and may no longer end as it was cut.", "The surface stress isn't converged with thickness: a thinner slab gives -0.3 N/m."]}, "run_times": {"this_property": ["The learned potential PET-OMat, first guess at the structure, which DFT may not use (14 atoms): 10 s on 4 vCPUs (Intel Xeon).", "The learned potential PET-OMat, screening and relaxations of candidate slabs, 3 runs (at most 128 atoms): from 98 s (1 face) to 15 min (14 faces) on 16 vCPUs (AMD EPYC), summing to 20 min.", "r²SCAN relaxation in a fixed cell, 2 runs (cell with vacuum): 48 s (28 atoms, 9 k-points, 5 steps) and 66 s (56 atoms, 6 k-points, 8 steps) on 4 vCPUs.", "r²SCAN single point, 4 runs: from 8 s (14 atoms, 63 k-points) to 87 s (28 atoms, 12 k-points, cell with vacuum) on 4 vCPUs, summing to 2.3 min.", "r²SCAN relaxation in a fixed cell, 4 runs (cell with vacuum): from 19 s (42 atoms, 9 k-points, 8 steps) to 90 s (84 atoms, 6 k-points, 11 steps) on 16 vCPUs, summing to 4.0 min.", "r²SCAN single point, 7 runs: from 9 s (28 atoms, 32 k-points) to 70 s (84 atoms, 8 k-points, cell with vacuum) on 16 vCPUs, summing to 3.5 min.", "r²SCAN single point with band energies, 3 runs (cell with vacuum): from 26 s (42 atoms, 12 k-points, bands at 29 k-points) to 99 s (84 atoms, 8 k-points, bands at 22 k-points) on 16 vCPUs, summing to 2.9 min.", "r²SCAN single point with band energies, 2 runs (14 atoms, bands at 1 k-point): 6 s (45 k-points) and 6 s (32 k-points) on 4 vCPUs (Intel Xeon).", "HSE06 single point with band energies (14 atoms, 45 k-points, bands at 3 k-points): 24 s on 16 vCPUs (AMD EPYC).", "HSE06 single point, 2 runs (56 atoms, cell with vacuum): 88 s (4 k-points) and 3.4 min (6 k-points) on 16 vCPUs (Intel Xeon).", "Together these used 9.7 vCPU-hours.", "These runs were for 3 cuts of its faces together."]}}